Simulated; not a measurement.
{"formula": "K4BeP2", "space_group": "R-3m", "property": "point defect", "of": {"defect": "C on P's site"}, "method": {"name": "r²SCAN+rVV10 supercell at one k-point, searched from several starting structures in PBEsol, corrected for its size, and set against HSE06's band edges", "program": "VASP 6.6.1, with our DFT code for the band edges and the permittivity, and pydefect 0.10.1 for the correction", "known_error": "Twenty-four acceptors' levels were 0.26 eV from measured ones on average, and mostly too deep, and localised holes were up to 0.8 eV too deep; formation energies were 0.5 eV off for Schottky and Frenkel pairs, nearly all in halides, and a like calculation of neutral oxygen vacancies was 0.8 eV off."}, "notes": ["Charges from +1 to −1 were calculated, in a supercell of 56 atoms whose images lie 11.1 Å apart. There, at one mean-value k-point, away from Γ, VASP relaxed nine defect structures with PBEsol, and then, with r²SCAN+rVV10, the best at each charge that the defect held. A relaxation stops, often at its first step in the second functional, once it is predicted to gain under 4 meV more in the first or 8 meV in the second, and that gain is counted. One that runs out of steps may have up to 50 meV left. The size correction (after Kumagai and Oba) uses a static permittivity of 6.4 to 10.0 by axis.", "The remaining notes are on the crystal's structure and ground state.", "The gap in r²SCAN+rVV10 is typically 20 to 30% too narrow, by our tests."], "caution": "Some of these results are doubtful; see the notes after them.", "structure": {"cell": {"a": 5.529, "c": 25.056}, "sites": [["K", "6c", 0, 0, 0.2085], ["K", "6c", 0, 0, 0.3761], ["Be", "3a", 0, 0, 0], ["P", "6c", 0, 0, 0.0791]], "relaxed_in": "r²SCAN+rVV10", "starting_structure": "a measured one from the Crystallography Open Database"}, "values": {"host_band_gap_eV": 1.89, "stable_charges": [1, 0, -1], "transition_levels": [{"charges": "+1/0", "above_valence_band_eV": null, "below_conduction_band_eV": null}, {"charges": "0/-1", "above_valence_band_eV": 1.83, "below_conduction_band_eV": 0.06, "kind": "hole localised at the defect"}], "formation_energy_with_fermi_level_at_valence_band_top_eV": {"+1": 2.73, "0": 3.15, "-1": 4.97}, "formation_energy_with_fermi_level_in_mid_gap_eV": 3.15, "growth_for_these_energies": {"favours_the_defect": "most", "chemical_potentials_from_elements_at_0_K_eV": {"C": -0.05, "P": -1.59}, "in_equilibrium_with": ["elemental K", "solid Be₂C from the Materials Project", "solid KC₈ from the Materials Project"]}, "unpaired_electrons": {"+1": 2, "0": 1, "-1": 0}}, "ground_state": {"method": "r²SCAN+rVV10", "program": "our DFT code", "energy_above_hull_meV_per_atom": 0, "magnetic_order": "none"}, "notes_on_the_results": {"notes": ["Aligned by the mean electrostatic potential, HSE06's valence-band top lies 0.25 eV below r²SCAN+rVV10's, and its conduction-band bottom 0.12 eV above r²SCAN+rVV10's, whose gap is 1.51 eV with the supercell's settings. Unless it is said below, a deep level stays put while those edges move, so its depth changes by that edge's shift.", "The level (+1/0) isn't settled, since if the localised hole comes out too deep, it comes out too near the valence band. The crossing (+1/−1) doesn't depend on that, and lies 1.12 eV above the valence-band top. At the level (0/−1) the hole is localised on a single C (one with 1 Be and 7 K neighbours). Its energy is taken from the orbital that it empties, in the distorted cell with that orbital filled, since r²SCAN would spread it out, and moves with the valence-band top from r²SCAN to HSE06. In our tests holes that spread this far over their neighbours came out 0.2 to 0.3 eV too deep in a cell of the usual size.", "At a charge of −1, it has 1 Be at 1.63 Å, where P had 1 Be at 1.98 Å. At a charge of +1, with two unpaired electrons and 66% of the atoms' spin on one C, it has 1 Be at 1.67 Å, where P had 1 Be at 1.98 Å. At a charge of 0 the defect has the localised hole. 42% of its orbital is on one C, with 19% in all on two K, 9% on one P and 8% on one Be nearby. The C's bond to Be, of 1.63 Å, lengthens by 0.02 Å, and its 7 bonds to K, of 3.05 to 3.22 Å, change by between −0.03 and +0.11 Å.", "Whether the perfect crystal traps a hole as deeply isn't known.", "These numbers aren't settled, and are only for information. Counted from the valence-band top, the runs put the level (+1/0) at 0.42 eV.", "The level (0/−1) lies so near the conduction-band bottom that the charge −1 may not be stable. Each charge's spin was chosen at a k-point that splits degenerate levels, and in PBEsol unless another came close there, so a higher one may be the true one. Only the nearest neighbours are listed, so longer bonds may be left out."]}, "run_times": {"this_property": ["Our DFT code, r²SCAN single point, 2 runs (7 atoms): 3 s (49 k-points) and 6 s (196 k-points) on 4 vCPUs (AMD EPYC).", "Our DFT code, r²SCAN single point with band energies, 2 runs (7 atoms, 49 k-points): 3 s (bands at 9 k-points) and 7 s (bands at 36 k-points) on 4 vCPUs (AMD EPYC).", "Our DFT code, HSE06 single point with band energies (7 atoms, 49 k-points, bands at 1 k-point): 20 s on 16 vCPUs (Intel Xeon).", "Our DFT code, r²SCAN single point with band energies (7 atoms, 108 k-points, bands at 4 k-points): 5 s on 4 vCPUs (Intel Xeon).", "Our DFT code, r²SCAN DFPT Γ-point phonons, permittivity and Born charges with their ground state (7 atoms, 108 k-points, further k-points of its own for the field's response): 24 s on 16 vCPUs (Intel Xeon).", "pydefect, finite-size charge corrections, 14 runs: 1 to 3 s each on 4 vCPUs (AMD EPYC), summing to 31 s.", "Its runs, timed or not, include those on the perfect crystal, and any on an element, but not those behind its hull of competing phases."]}}